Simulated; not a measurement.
{"formula": "Sn6SiO8", "space_group": "F-43m", "property": "lattice thermal conductivity", "of": {"temperature_K": 300}, "method": {"name": "harmonic phonons by finite displacements in r²SCAN", "program": "Our DFT code for the forces and phonopy 4.13 for the interpolation, with our own scripts for the force constants and sums", "known_error": "In our tests of r²SCAN, 11 of 136 crystals with a measured structure had an imaginary mode, and in 7 crystals whose lowest mode was at 20i to 73i cm⁻¹, VASP's lay within 9 cm⁻¹ of it."}, "notes": ["The values leave out spin–orbit coupling.", "The remaining notes are on the crystal's structure and ground state.", "The gap in r²SCAN is typically 20 to 30% too narrow, by our tests."], "caution": "Some of these results are doubtful; see the notes after them.", "values": {"conductivity_W_per_m_K": null}, "structure": {"cell": {"a": 10.358}, "sites": [["Sn", "24f", 0.2411, 0, 0], ["Si", "4c", 0.25, 0.25, 0.25], ["O", "16e", 0.1579, 0.1579, 0.1579], ["O", "16e", 0.8964, 0.8964, 0.8964]], "relaxed_in": "r²SCAN", "starting_structure": "a calculated one from the Open Quantum Materials Database"}, "ground_state": {"method": "r²SCAN", "program": "our DFT code", "energy_above_hull_meV_per_atom": 54, "magnetic_order": "none"}, "notes_on_the_results": {"notes": ["No conductivity was calculated, since the Boltzmann equation needs every phonon to be real.", "There are imaginary modes at 3 of the 3 wavevectors that were calculated. The lowest calculated mode is 89i cm⁻¹ at Γ. It has 57% of its kinetic energy on Sn and 43% on O. O moves furthest. So the crystal would distort at 0 K, unless zero-point motion prevents it. Heat can make such a structure stable, which harmonic phonons can't show.", "The remaining notes are on the crystal's structure and ground state.", "Another structure of this formula, a measured one (COD 9010609) in space group P6_3mc, lies 9 meV per atom below the crystal."]}, "run_times": {"this_property": ["Our DFT code, r²SCAN single point (15 atoms, 128 k-points): 17 s on 4 vCPUs (AMD EPYC).", "Our DFT code, r²SCAN single point, 26 runs: from 11 s (15 atoms, 128 k-points) to 40 s (30 atoms, 64 k-points) on 16 vCPUs (AMD EPYC), summing to 12 min.", "Our DFT code, r²SCAN DFPT permittivity and Born charges with their ground state (15 atoms, 4×4×4 k-mesh, 4×4×4 k-mesh for the density and further k-points of its own for the field's response): 11 s on 16 vCPUs (AMD EPYC).", "phonopy, phonon spectrum and thermal properties from given force constants (15 atoms): 2 s on 4 vCPUs (AMD EPYC).", "phonopy, phonon density of states from given force constants (15 atoms): 2 s on 4 vCPUs (AMD EPYC).", "Together these used 3.3 vCPU-hours."]}}